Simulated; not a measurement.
{"formula": "SnSb4Se7", "space_group": "P-3m1", "property": "dielectric response", "method": {"name": "r²SCAN perturbation theory for the field, and r²SCAN+rVV10 finite displacements for the vibrations, at 0 K", "program": "dft", "known_error": "In our tests against measurements, in r²SCAN, electronic permittivities were typically 5% off (81 crystals)."}, "notes": ["The remaining notes are on the crystal's structure and ground state.", "The ground state's two gaps alone don't show whether spin–orbit coupling has inverted the bands."], "caution": "Some of these results are doubtful; see the notes after them.", "values": {"static_permittivity": null, "electronic_permittivity": null, "ionic_permittivity": null, "refractive_index": null, "principal_refractive_indices": null, "birefringence": null, "reflectance_below_the_gap": null, "electronic_polarisability_Å3_per_formula_unit": null, "static_permittivity_tensor": null, "electronic_permittivity_tensor": null, "born_charges_e": null, "infrared_active_frequencies_cm-1": null, "permittivity_that_each_adds": null, "other_optical_frequencies_cm-1": null, "highest_polar_longitudinal_frequency_cm-1": null}, "structure": {"cell": {"a": 4.059, "c": 22.803}, "sites": [["Sn", "1a", 0, 0, 0], ["Sb", "2d", "1/3", "2/3", 0.1619], ["Sb", "2d", "1/3", "2/3", 0.4182], ["Se", "1b", 0, 0, 0.5], ["Se", "2c", 0, 0, 0.2283], ["Se", "2d", "1/3", "2/3", 0.649], ["Se", "2d", "1/3", "2/3", 0.9211]], "relaxed_in": "r²SCAN+rVV10", "starting_structure": "a calculated one from the Alexandria database"}, "ground_state": {"method": "r²SCAN+rVV10", "program": "dft", "energy_above_hull_meV_per_atom": 22, "magnetic_order": "none"}, "notes_on_the_results": {"notes": ["The numbers that follow are only as calculated, and are too unsure to count as results. In r²SCAN+rVV10 the least direct gap is only 0.18 eV, under our limit of 0.3 eV, below which the response to a field may not be converged.", "Electronic permittivity ε∞, with the ions held: 28.17 in the plane of a and b and 17.32 along c, with a mean of 24.56. Well below the gap and above the vibrations, the mean gives a refractive index of 4.955, and the birefringence is 1.147, with the lower index for a field along c. The least direct gap is only 0.18 eV in r²SCAN+rVV10, whose gaps are usually too narrow, so the electronic permittivity and the figures that grow with it may be too large. In our tests r²SCAN's ε∞ was 7% above measurement in GaAs, but 29% in Cu₂O, whose band edge has d states.", "Born charges in e, as means over directions, with their range over an element's sites: Sn +4.62, Sb +5.92 to +6.21, Se −4.66 to −3.56.", "Static permittivity, with the ions free and the cell held: 243 in the plane of a and b and 22.0 along c, with a mean of 169. Of the 144 that the ions add to the mean permittivity, 132 comes from the vibration at 57 cm⁻¹ (kinetic energy 51% Se and 48% Sb). The lowest vibration that adds 0.1 or more is at 16 cm⁻¹ (57% Sb and 33% Se), and adds 0.44. The polar vibrations' mean frequency, weighted by what each adds and taken over inverse squares, is 57 cm⁻¹.", "Optical vibrations at Γ, without the longitudinal shift, run from 16 to 206 cm⁻¹, and number 33. The lowest optical vibration's kinetic energy is 57% Sb and 33% Se, and the highest one's 51% Se and 49% Sb. With the field that a long polar wave brings, the polar vibrations reach 197 cm⁻¹ at most, so the highest frequency is still the 206 of one that isn't polar.", "The lowest frequency is too near zero to tell whether the crystal would distort, since for such a vibration a real one under 20 cm⁻¹ can't be told from an imaginary one.", "Spin–orbit coupling may invert the bands, and these values, which leave it out, could then be far off.", "The remaining notes are on the crystal's structure and ground state.", "Another structure of this formula, one built by analogy with a form of SnSb₄S₇, in space group P2_1/m, lies 14 meV per atom below the crystal.", "In r²SCAN+rVV10, a gap as narrow as this crystal's is often half the real one, or less."]}, "run_times": {"this_property": ["r²SCAN+rVV10 finite-difference Γ-point phonons with their ground state, 2 runs (12 atoms): 65 s (144 k-points) and 3.2 min (576 k-points) on 16 vCPUs (AMD EPYC).", "r²SCAN DFPT permittivity and Born charges with their ground state (12 atoms, 144 k-points, 441-point k-mesh for the density and further k-points of its own for the field's response): 3.0 min on 16 vCPUs (Intel Xeon).", "Together these used 1.9 vCPU-hours."]}}